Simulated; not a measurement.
{"formula": "CsRb(BF4)2", "space_group": "R-3m", "property": "relaxed structure and formation energy", "method": {"name": "r²SCAN", "program": "dft", "known_error": "On oxides and halides in our tests, it missed measured formation enthalpies by 0.07 eV per atom and volumes by 1% on average. Its competing phases and elements may have used any of our builds. Put on one zero, their energies agreed within 0.13 meV per atom in nine of ten, but about one magnetic run in fifty ended in another state."}, "notes": ["A learned potential took the relaxation's first steps, and DFT finished it. No distortion of lower symmetry was looked for, except any that an order of spins or orbitals brings, so the crystal may be unstable against one.", "The hull is built from a list of measured and predicted phases of these elements, in the same method. Most of those were relaxed by a learned potential and then loosely by DFT, which in a few left the potential's cell as it was.", "A label such as F1 counts that element's sites, in the structure's order.", "The formation energy is relative to bcc Cs, bcc Rb, α-rhombohedral B and F₂ molecules.", "Our list of phases has no other structure of this formula, so none was compared.", "The gap of a halide in r²SCAN is typically 25 to 35% too narrow, by our tests."], "values": {"formation_energy_eV_per_atom": -3.253, "energy_above_hull_meV_per_atom": 4, "cohesive_energy_eV_per_atom": 4.99, "band_gap_eV": 8.75, "gap_is_direct": true, "least_direct_gap_eV": 8.75, "density_g_per_cm3": 3.25, "volume_Å3_per_atom": 16.7, "magnetic_order": "none", "dimensions_of_bonding": 3, "is_polar": false, "nearest_neighbours_Å": {"B–F": 1.4, "Rb–F": 2.86, "Cs–F": 3.22}, "neighbours": {"Cs": "12 F at 3.22 Å", "Rb": "12 F (6 at 2.86 and 6 at 3.19 Å)", "B": "4 F at 1.40 Å", "F1": "1 B at 1.40 Å and 3 Rb at 3.19 Å", "F2": "1 B at 1.40 Å, 1 Rb at 2.86 Å and 2 Cs at 3.22 Å"}, "lowest_mixture_of_other_formulas": [{"formula": "CsBF4", "space_group": "Pnma", "share_of_atoms": 0.5, "formation_energy_eV_per_atom": -3.261, "structure_is_from": "the Materials Project"}, {"formula": "RbBF4", "space_group": "Pnma", "share_of_atoms": 0.5, "formation_energy_eV_per_atom": -3.255, "structure_is_from": "the Materials Project"}], "energy_above_that_mixture_meV_per_atom": 4}, "structure": {"cell": {"a": 5.502, "c": 22.935}, "sites": [["Cs", "3a", 0, 0, 0], ["Rb", "3b", 0, 0, 0.5], ["B", "6c", 0, 0, 0.2407], ["F", "6c", 0, 0, 0.1796], ["F", "18h", 0.1386, 0.8614, 0.2614]], "relaxed_in": "r²SCAN", "before_relaxation": {"source": "a calculated one, made by putting other elements into a structure from the Materials Project or the Crystallography Open Database and relaxing it with the learned potential PET-OMat", "space_group": "R-3m", "cell": {"a": 5.61, "c": 23.953}, "sites": [["Cs", "3a", 0, 0, 0], ["Rb", "3b", 0, 0, 0.5], ["B", "6c", 0, 0, 0.2413], ["F", "6c", 0, 0, 0.1822], ["F", "18h", 0.1377, 0.8623, 0.2613]]}}, "notes_on_the_results": {"notes": ["No moments survive from a start with parallel spins.", "The band gap is direct, at Γ."]}, "run_times": {"relaxation_and_ground_state": ["The learned potential PET-MAD, first guess at the structure, which DFT may not use (12 atoms): 15 s on 4 vCPUs (AMD EPYC).", "r²SCAN single point, 2 runs (12 atoms): 6 s (49 k-points, spin-polarised) and 7 s (196 k-points) on 4 vCPUs (AMD EPYC).", "r²SCAN relaxation (12 atoms, 49 k-points, 7 steps): 9 s on 4 vCPUs (AMD EPYC).", "r²SCAN single point with band energies, 2 runs (12 atoms, 49 k-points): 6 s (bands at 3 k-points) and 12 s (bands at 50 k-points) on 4 vCPUs (AMD EPYC).", "Together these used 3.7 vCPU-minutes."]}}